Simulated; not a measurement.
{"formula": "Cu2ZnSiS4", "space_group": "Pc", "property": "lattice thermal conductivity", "of": {"temperature_K": 300}, "method": {"name": "the phonons' Boltzmann equation with three-phonon, four-phonon and isotope scattering, and wave-like tunnelling between branches, on forces from r²SCAN", "program": "The DFT code, phono3py 4.13 and FourPhonon 1.3, with our own scripts for the force constants", "known_error": "In our test of r²SCAN near 300 K on 44 crystals that are bonded in three dimensions, it lay typically 13% above single crystals' measured values and 50% above polycrystals', and one in ten was off by a factor of 2."}, "notes": ["The crystal is taken as perfectly ordered, and any mixing of its elements on one kind of site, as in a solid solution, would usually lower the conductivity, and greatly if their masses differ widely.", "The conductivity is a mean over directions, for the perfect lattice as it is at 0 K, whether or not that survives to this temperature.", "The force constants were fitted to the forces in 142 randomly displaced supercells, with Born charges found by perturbation theory with r²SCAN.", "The strongest bonds set the cubic forces' share, which says little of a loosely held atom.", "The carriers' medians are weighted by the heat that each mode carries, and that of the free path needn't be the product of the other two. These medians follow whichever modes still carry the heat, so more scattering can raise them.", "Branches are counted from the lowest at each wavevector.", "The phonons' mesh has 405 wavevectors, and a listed mode's share of the heat is that of all its equivalent wavevectors together. The modes nearest Γ also stand for the longer waves that the mesh misses, so their shares, and those of the lowest frequencies, depend on the mesh.", "Tunnelling between branches is in the conductivity, and is left out of the shares of the heat and of the medians.", "The grains' walls are taken to scatter every phonon. The values by axis within one grain have the bulk crystal's tunnelling.", "An element's sites are numbered in the order in which the structure lists them.", "Wavevectors q are in the reciprocal axes of the conventional cell.", "The remaining notes are on the crystal's structure and ground state.", "r²SCAN puts Cu's and Ag's filled d levels too high, so such a compound's gap is typically 0.6 to 1.1 eV too narrow, and can close."], "values": {"conductivity_W_per_m_K": 6.1, "conductivity_by_axis_W_per_m_K": {"a": 6.7, "b": 5.7, "c": 6.2}, "principal_conductivities_W_per_m_K": [5.7, 5.9, 6.7], "isotopically_pure_conductivity_W_per_m_K": 6.2, "conductivity_in_100_nm_grains_W_per_m_K": 2.4, "conductivity_by_axis_within_one_100_nm_grain_W_per_m_K": {"a": 2.7, "b": 2.1, "c": 2.5}, "frequency_below_which_heat_is_carried_in_100_nm_grains_cm-1": {"50%": 51, "90%": 82}, "percent_of_heat_by_the_lowest_three_branches_in_100_nm_grains": 86, "lattice_thermal_diffusivity_mm2_per_s": 3.0, "isochoric_heat_capacity_MJ_per_m3_K": 2.02, "heat_carriers": {"median_free_path_nm": 170, "median_speed_km_per_s": 2.8, "median_lifetime_ps": 51, "percent_of_heat_capacity_that_carries_half_the_heat": 0.3}, "frequency_below_which_heat_is_carried_cm-1": {"50%": 42, "90%": 62}, "percent_of_heat_by_frequency_cm-1": {"0 to 20": 8, "20 to 30": 20, "30 to 40": 18, "40 to 50": 24, "50 to 60": 19, "60 to 70": 5, "70 to 80": 2, "over 80": 4}, "percent_of_heat_by_branch": {"1": 38, "2": 34, "3": 23, "4": 1, "5": 0, "6": 0, "7 to 48": 4}, "modes_that_carry_the_most_heat": [{"branch": 1, "at": "q = (0, 1/9, 0)", "equivalent_wavevectors": 2, "frequency_cm-1": 16, "speed_km_per_s": 2.8, "lifetime_ps": 370, "percent_of_heat": 5.0}, {"branch": 3, "at": "q = (1/9, 0, −1/5)", "equivalent_wavevectors": 2, "frequency_cm-1": 43, "speed_km_per_s": 5.8, "lifetime_ps": 59, "percent_of_heat": 4.5}, {"branch": 3, "at": "q = (1/9, 0, 0)", "equivalent_wavevectors": 2, "frequency_cm-1": 46, "speed_km_per_s": 5.6, "lifetime_ps": 51, "percent_of_heat": 3.9}, {"branch": 1, "at": "q = (1/9, 0, −1/5)", "equivalent_wavevectors": 2, "frequency_cm-1": 21, "speed_km_per_s": 2.8, "lifetime_ps": 220, "percent_of_heat": 3.8}, {"branch": 2, "at": "q = (0, 1/9, 0)", "equivalent_wavevectors": 2, "frequency_cm-1": 17, "speed_km_per_s": 2.8, "lifetime_ps": 250, "percent_of_heat": 3.4}, {"branch": 1, "at": "q = (1/9, 0, 0)", "equivalent_wavevectors": 2, "frequency_cm-1": 23, "speed_km_per_s": 2.9, "lifetime_ps": 170, "percent_of_heat": 3.4}, {"branch": 3, "at": "q = (0, 1/9, 0)", "equivalent_wavevectors": 2, "frequency_cm-1": 34, "speed_km_per_s": 5.6, "lifetime_ps": 64, "percent_of_heat": 3.4}, {"branch": 3, "at": "q = (1/9, 1/9, −1/5)", "equivalent_wavevectors": 4, "frequency_cm-1": 52, "speed_km_per_s": 5.2, "lifetime_ps": 33, "percent_of_heat": 3.3}], "heat_capacity_weighted_anharmonic_linewidth_percent_of_frequency": 2.6, "cubic_forces_at_classical_thermal_displacements_percent_of_harmonic": 19, "four_phonon_percent_of_heat_carrying_phonons_scattering": 12, "tunnelling_percent_of_conductivity": 2}, "structure": {"cell": {"a": 6.112, "b": 6.368, "c": 9.575, "beta": 129.64}, "sites": [["Cu", "2a", 0, 0.1542, 0], ["Cu", "2a", 0.2458, 0.329, 0.7508], ["Zn", "2a", 0.747, 0.3254, 0.2467], ["Si", "2a", 0.5033, 0.1732, 0.499], ["S", "2a", 0.1566, 0.175, 0.5034], ["S", "2a", 0.3762, 0.3297, 0.2586], ["S", "2a", 0.6209, 0.1424, 0.9947], ["S", "2a", 0.8625, 0.3263, 0.7397]], "relaxed_in": "r²SCAN", "starting_structure": "a calculated one from the Materials Project"}, "ground_state": {"method": "r²SCAN", "program": "dft", "energy_above_hull_meV_per_atom": 0, "magnetic_order": "none"}, "notes_on_the_results": {"notes": ["The direction of the lowest principal value lies along b.", "The conductivity would be 14% higher without four-phonon scattering, and unchanged in the relaxation-time approximation.", "Our own correction for the longest sound waves, which phono3py's mesh samples poorly, gives 22% of the conductivity.", "Tunnelling isn't calculated again for the mean values without four-phonon scattering, with one isotope of each element and in grains, but is held at 0.15 W/(m K).", "By the fitted force constants, the lowest optical mode at Γ is 70 cm⁻¹, with 53% of its kinetic energy on Cu (43% on Cu2 and 10% on Cu1), 25% on Zn and 21% on S; and the lowest mode of the waves that double the cell, at q = (0, 1/2, 0), is 55 cm⁻¹, with 49% of its kinetic energy on Cu (31% on Cu1 and 19% on Cu2), 29% on S and 15% on Zn.", "A separate calculation of its harmonic spectrum, by frozen waves, found no imaginary mode at its own wavevectors."]}, "run_times": {"this_property": ["Drawing of randomly displaced supercells: 3 s on 4 vCPUs (AMD EPYC).", "r²SCAN single point, 20 runs: from 7 s (48 atoms, 2×2×2 k-mesh) to 45 s (80 atoms, 2×2×2 k-mesh) on 16 vCPUs, summing to 6.2 min.", "r²SCAN single point, 3 runs (80 atoms): from 3 s (2×2×2 k-mesh) to 3 s (9 k-points) on one H100 GPU, summing to 9 s.", "r²SCAN single point, 123 runs: from 16 s (48 atoms, 2×2×2 k-mesh) to 2.4 min (80 atoms, 9 k-points) on 4 vCPUs, summing to 86 min.", "r²SCAN DFPT permittivity and Born charges with their ground state (16 atoms, 54 k-points, further k-points of its own for the field's response): 32 s on 16 vCPUs (AMD EPYC).", "phono3py and FourPhonon, phonon Boltzmann transport with three-phonon scattering and randomly sampled four-phonon processes, after a fit of force constants to given forces (16 atoms, 405 three-phonon q-points): 7.3 min on 16 vCPUs (AMD EPYC).", "Together these used 9.5 vCPU-hours and 9 s of an H100."]}}